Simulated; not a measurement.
{"what": "the N 1s, Hf 4f, Ti 2p and O 1s XPS lines at a defect", "defect": "N in place of O", "place": "2.4 Å from the electrode's outer plane at interface 1", "stack": "amorphous HfO₂ between TiN(001) electrodes", "series": ["XPS lines: Impurities in place of O at interface 1, in a stack of amorphous HfO₂ between TiN(001) electrodes, by the element", "XPS lines: N in place of O at the interface, for amorphous HfO₂ between electrodes, by the electrode"], "model": "The clean cell has 289 atoms and an area of 116 Å², with sides of 10.8 and 10.8 Å. It repeats the electrode and the oxide with no vacuum, so it's a shorted capacitor with two interfaces, whose outer planes of metal are 18.8 Å apart. The electrode is 5 atomic planes of rock-salt TiN(001). It has r²SCAN's lattice. The oxide has its exact formula, with no further oxygen for the electrode. So thin a glass lies partly in layers along the electrodes. The learned potential PET-MAD melted the oxide and cooled it over 19 ps to its bulk's density, with springs that kept the electrode whole and the layers from mixing. r²SCAN took the lowest of 3 such stacks, tried 14 local disturbances on it (none of the last round lowered it by over 0.06 eV), and relaxed its atoms and period. It is one model, and a real interface has many structures. A barrier comes from a straight line through the oxide's inner potentials, extended towards the metal, though in a glass they can bend. ", "method": "XPS binding energies by ΔSCF in VASP 6.6.1, with plane waves to 420 eV and PAW potentials, in the meta-GGA r²SCAN, the meta-GGA LAK and the GGA PBEsol, each self-consistent. A binding energy is the total energy with one core electron taken from one atom, less the ground state's, with the atoms held. The valence electrons relax about the hole. The hole is spherical and has no spin, and the other core electrons are frozen, so there are no multiplets, spin–orbit splittings, satellites or widths. The structures were relaxed beforehand in our DFT code's r²SCAN. The runs have the one k-point (¼, ¼, 0), 0.2 eV of Gaussian smearing and no spin. The electron goes to the Fermi level, so the cell stays neutral. The hole's periodic images are removed by this study's own model of a Gaussian charge between grounded plates, with the oxide's calculated optical permittivity. The metal's electrons screen the hole, partly on its own atom, whose gain is counted in the bands within about 1 eV of the Fermi level. Holes are made only in the metal and within about 5.5 Å of it, since in so small a cell a further one and its images can pull the oxide's conduction band down to the Fermi level. The defect has the lowest form that a search found near its site, from starts that were built by rule or proposed by learned potentials. It's named as it was built, and its bonds show what it became. Only a few of the added and near atoms have a hole. Most near ones were picked for a bond to an added atom or for the largest change of their potential in our DFT code, so they aren't typical. The Fermi level sets its charge. Its own images are removed by that model too, with the static permittivity and a charge that is fitted to the far atoms' levels. The PAW files are Hf_sv_GW, N, O and Ti_sv. Where mixing didn't settle, a run went on by direct minimisation, and any error from FEXCP is that first try's.", "known_errors": "Against measurements, this study's HSE06 values (r²SCAN's at metals) were off on average by 0.32 eV (28.4%) in 55 shifts of atoms at interfaces or defects (with the right sign in 50 of the 51 of 0.3 eV or more), 0.33 eV (12.1%) in 16 shifts between layers (with the right sign in 16 of the 16 of 0.3 eV or more) and 0.42 eV (42% of a typical shift of 1 eV) in 38 lines counted from another element's or from a metal's Fermi level. Our marks are 25% with nine right signs in ten for each of the first two groups, and 0.5 eV for the third. By those, the first misses. Without GeO₂'s values, whose miss led us to change Ge's PAW file, the first group was 0.29 eV (26.6%) off, and the first misses. 49 more measured values have no calculated one. A measured peak's assignment to a bonding is itself often inferred, and some were measured on another shell, as Ga's and Ge's 3d. Of the shifts in the first two groups, O's 12 were 0.50 eV (32.1%) off. As a test of the frozen core, HSE06's shifts between gas molecules were set against all-electron ΔSCF in PySCF: N 1s was, on average over 5 shifts, 0.07 eV (2%) off; Hf 4f was, on average over 3 shifts, 0.29 eV (21%) too large; Ti 2p was, in one shift, 0.29 eV (7%) too large; O 1s was, on average over 15 shifts, 0.02 eV (1%) off. The oxide's binding energies include this model's interface dipole, and are probably too high: against 18 measurements, such stacks' barriers for electrons in our DFT code's HSE06 were 0.8 eV off on average (25%) with oxidised interfaces and 1.3 eV (42%) with stoichiometric ones, mostly too low. In r²SCAN, in two stacks on Ru, a 4 × 4 mesh of k-points lowered the metal's line by 0.12 to 0.13 eV, which can be most of a metal atom's shift, and six of the oxide's by up to 0.06 eV (6% of a shift of 1 eV). In four stacks, twice the area moved eight of the oxide's lines by −0.07 to +0.12 eV. It raised most those whose hole draws part of an electron into the oxide, as happens where the barrier is low. ", "notes": ["With the defect, 31 bonds beyond the defect's own atoms have formed or broken, so the changes include a rearrangement of the stack.", "No value is given where the hole and its periodic images pull an empty level of the oxide down to the Fermi level, and so draw electrons from the metal, which sudden photoemission need not do. That is so in r²SCAN, LAK and PBEsol for Hf245 in the clean stack, Hf204 in the clean stack and Hf162 in the clean stack.", "A hole within 3.5 Å of the metal can take much of an electron from it. Its value is then that of this well-screened state, which lies up to about 1 eV under the poorly screened one, may hold only part of the line's intensity, and doesn't count in a mean line. That is so in r²SCAN and LAK for Hf281 in the clean stack, and in r²SCAN, LAK and PBEsol for Hf281 with the defect."], "conventions": "A shift is positive where the binding energy is higher, and counts from a layer's mean line in the clean stack: N 1s and Ti 2p from that of the electrode and Hf 4f and O 1s from that of the amorphous HfO₂. A mean line is that of the layer's regular inner atoms, with their mean initial state and the mean screening of up to three of them. In the oxide they are those 3 to 5.5 Å from the metal, which screens them more than it would a thick film, and so unevenly that this zero is uncertain by a few tenths of an eV. A shift's initial-state part is that of the core's Kohn–Sham level in the ground state, and its final-state part is the rest, which comes from how the hole is screened. Each binding energy is calculated as a difference from the same line in a gas, and put on an absolute scale by the measured N 1s at 405.56 eV in NH₃ (as given in Huang, J. Chem. Theory Comput., 20, 7990, 2024), Ti 2p₃/₂ at 465.4 eV in TiCl₄ (as given in Kahk, Faraday Discuss., 236, 364, 2022) and O 1s at 539.9 eV in H₂O (as given in Huang, J. Chem. Theory Comput., 20, 7990, 2024). A shift uses no measured value. Bader charges are our DFT code's, in r²SCAN, without the hole. Atoms keep their numbers in the clean stack. A depth counts from the plane that divides two layers, which an interface's own atoms can lie on either side of. Added atoms follow the last. A change is an atom's binding energy with the defect, less its own in the clean stack. Places in Å count from the defect's centre, with z across the layers.", "mean_lines_of_the_clean_stack": [{"line": "Ti 2p", "layer": "electrode", "inner_atoms": 13, "of_which_a_hole_counts_in_the_mean": 1, "shift_eV": "the zero", "Ti 2p₃/₂ binding energy from the Fermi level, eV": {"r²SCAN": 455.18, "LAK": 455.05, "PBEsol": 455.61}, "standard_deviation_of_their_initial_state_shifts_in_PBEsol_eV": 0.03}, {"line": "N 1s", "layer": "electrode", "inner_atoms": 13, "of_which_a_hole_counts_in_the_mean": 1, "shift_eV": "the zero", "N 1s binding energy from the Fermi level, eV": {"r²SCAN": 397.13, "LAK": 397.06, "PBEsol": 397.36}, "standard_deviation_of_their_initial_state_shifts_in_PBEsol_eV": 0.05}, {"line": "Hf 4f", "layer": "amorphous HfO₂", "inner_atoms": 13, "of_which_a_hole_counts_in_the_mean": 0, "shift_eV": "the zero", "standard_deviation_of_their_initial_state_shifts_in_PBEsol_eV": 0.35}, {"line": "O 1s", "layer": "amorphous HfO₂", "inner_atoms": 30, "of_which_a_hole_counts_in_the_mean": 3, "shift_eV": "the zero", "O 1s binding energy from the Fermi level, eV": {"r²SCAN": 531.38, "LAK": 531.43, "PBEsol": 531.34}, "standard_deviation_of_their_initial_state_shifts_in_PBEsol_eV": 0.25, "part of the line that is screening by the other layers, in the continuum model, eV": -0.3}], "the_same_atoms_in_the_clean_stack": [{"atom": "Hf281", "place": "2.8 Å into the amorphous HfO₂ from the electrode's outer plane at interface 1", "bonds_angstrom": {"O150": 1.996, "O153": 2.031, "O289": 2.112, "O200": 2.12, "O216": 2.195, "O235": 2.516, "N112": 2.743}, "bader_charge": 2.71, "Hf 4f binding energy from the Fermi level, less that of gaseous HfF₄ from the vacuum, eV": {"r²SCAN": -7.92, "LAK": -7.73, "PBEsol": -8.02}, "its_gain_of_electrons_with_the_hole_in_r²SCAN": 0.38}, {"atom": "Ti117", "place": "in the electrode's outer plane at interface 1", "bonds_angstrom": {"O150": 2.057, "N83": 2.058, "N112": 2.059, "N113": 2.102, "N106": 2.144, "N107": 2.166}, "bader_charge": 1.91, "Ti 2p shift, eV": {"r²SCAN": 0.13, "LAK": 0.14, "PBEsol": 0.09}, "parts_of_PBEsol's_shift_eV": {"initial_state": 0.09, "final_state": 0.0}, "Ti 2p₃/₂ binding energy from the Fermi level, eV": {"r²SCAN": 455.31, "LAK": 455.19, "PBEsol": 455.7}}, {"atom": "O153", "place": "4.3 Å into the amorphous HfO₂ from the electrode's outer plane at interface 1", "bonds_angstrom": {"Hf221": 1.911, "Hf281": 2.031}, "bond_angles_degrees": [126], "bader_charge": -1.29, "O 1s shift, eV": {"r²SCAN": -0.64, "LAK": -0.61, "PBEsol": -0.64}, "parts_of_PBEsol's_shift_eV": {"initial_state": -0.72, "final_state": 0.08}, "O 1s binding energy from the Fermi level, eV": {"r²SCAN": 530.74, "LAK": 530.82, "PBEsol": 530.7}, "its_gain_of_electrons_with_the_hole_in_r²SCAN": 0.0}], "with_the_defect": [{"place": "2.4 Å into the amorphous HfO₂ from the electrode's outer plane at interface 1", "new_bonds_angstrom": {"Ti117–N290": 2.37, "O131–Hf175": 2.23, "O141–Hf224": 2.26, "O145–Hf277": 2.31, "O153–Hf189": 2.28, "O153–Hf224": 2.07, "Hf156–O264": 2.49, "Hf165–O241": 2.1, "Hf167–O236": 2.65, "Hf171–O215": 2.29, "Hf176–N290": 2.04, "O182–Hf189": 2.32, "Hf190–O223": 2.18, "Hf192–O276": 2.29, "O200–Hf221": 2.13, "O207–Hf219": 2.43, "Hf221–N290": 2.21, "O223–Hf224": 1.97, "Hf231–O250": 2.28, "Hf252–O280": 2.59, "Hf281–N290": 2.01}, "broken_bonds_angstrom": {"O148–Hf224": 3.65, "O153–Hf281": 3.83, "Hf156–O248": 3.22, "O163–Hf190": 3.01, "O182–Hf224": 3.7, "Hf189–O215": 3.52, "Hf199–O214": 2.89, "O200–Hf205": 2.99, "O200–Hf234": 3.16, "O201–Hf224": 3.79, "O215–Hf219": 3.41, "Hf221–O223": 3.91, "Hf221–O253": 3.56, "Hf231–O241": 2.95}, "atoms_with_a_hole": [{"atom": "N290", "which": "added", "place": "2.4 Å into the amorphous HfO₂ from the electrode's outer plane at interface 1", "bonds_angstrom": {"Hf281": 2.012, "Hf176": 2.041, "Hf221": 2.21, "Ti117": 2.369}, "bader_charge": -1.73, "N 1s shift, eV": {"r²SCAN": -0.64, "LAK": -0.62, "PBEsol": -0.7}, "parts_of_PBEsol's_shift_eV": {"initial_state": -1.07, "final_state": 0.37}, "N 1s binding energy from the Fermi level, eV": {"r²SCAN": 396.48, "LAK": 396.44, "PBEsol": 396.66}, "its_gain_of_electrons_with_the_hole_in_r²SCAN": 0.0}, {"atom": "Hf281", "which": "bonded to the added N", "place": "2.2 Å into the amorphous HfO₂ from the electrode's outer plane at interface 1", "bonds_angstrom": {"N290": 2.012, "O216": 2.077, "O289": 2.115, "O200": 2.138, "N112": 2.147, "O235": 2.248}, "bader_charge": 2.48, "Hf 4f binding energy from the Fermi level, less that of gaseous HfF₄ from the vacuum, eV": {"r²SCAN": -9.59, "LAK": -9.42, "PBEsol": -9.56}, "its_gain_of_electrons_with_the_hole_in_r²SCAN": 0.41, "change_eV": {"r²SCAN": -1.66, "LAK": -1.68, "PBEsol": -1.53}, "parts_of_PBEsol's_change_eV": {"initial_state": -1.04, "final_state": -0.49}}, {"atom": "Ti117", "which": "bonded to the added N", "place": "in the electrode's outer plane at interface 1", "bonds_angstrom": {"N113": 2.083, "N112": 2.112, "N83": 2.12, "N107": 2.128, "N106": 2.173, "N290": 2.369}, "bader_charge": 1.82, "Ti 2p shift, eV": {"r²SCAN": 0.01, "LAK": 0.01, "PBEsol": 0.0}, "parts_of_PBEsol's_shift_eV": {"initial_state": 0.03, "final_state": -0.03}, "Ti 2p₃/₂ binding energy from the Fermi level, eV": {"r²SCAN": 455.19, "LAK": 455.07, "PBEsol": 455.62}, "change_eV": {"r²SCAN": -0.12, "LAK": -0.12, "PBEsol": -0.08}, "parts_of_PBEsol's_change_eV": {"initial_state": -0.07, "final_state": -0.01}}, {"atom": "O153", "which": "3.4 Å from the defect's centre", "place": "5.2 Å into the amorphous HfO₂ from the electrode's outer plane at interface 1", "bonds_angstrom": {"Hf221": 2.036, "Hf224": 2.071, "Hf189": 2.283}, "bond_angles_degrees": [102, 117, 135], "bader_charge": -1.37, "O 1s shift, eV": {"r²SCAN": -0.12, "LAK": -0.11, "PBEsol": -0.14}, "parts_of_PBEsol's_shift_eV": {"initial_state": -0.23, "final_state": 0.09}, "O 1s binding energy from the Fermi level, eV": {"r²SCAN": 531.25, "LAK": 531.32, "PBEsol": 531.2}, "its_gain_of_electrons_with_the_hole_in_r²SCAN": 0.0, "change_eV": {"r²SCAN": 0.52, "LAK": 0.51, "PBEsol": 0.5}, "parts_of_PBEsol's_change_eV": {"initial_state": 0.48, "final_state": 0.02}}], "near_atoms_angstrom": {"N290": [0.0, 0.0, 0.0], "Hf281": [0.42, -1.96, -0.17], "Hf176": [-0.39, 2.0, -0.18], "Hf221": [0.15, -0.02, 2.2], "Ti117": [0.11, 0.06, -2.37], "O237": [-0.43, 1.95, 1.92], "O200": [0.92, -1.98, 1.9], "O158": [2.11, 0.51, 2.04], "O193": [-2.38, 1.81, -0.41], "O216": [2.47, -1.72, -0.38], "N112": [0.53, -2.01, -2.32], "O257": [1.74, 2.59, -0.26], "N113": [-1.94, -0.34, -2.45], "O289": [-1.54, -2.78, -0.22], "N107": [-0.27, 2.15, -2.33], "N106": [2.23, 0.51, -2.38], "O153": [-1.61, -0.8, 2.87]}, "PBEsol's initial-state changes of the near atoms' lines, with no hole, eV": {"Hf281 4f": -1.04, "Hf176 4f": -0.29, "Hf221 4f": 0.36, "Ti117 2p": -0.07, "O237 1s": 0.05, "O200 1s": 0.19, "O158 1s": 0.01, "O193 1s": -0.03, "O216 1s": 0.16, "N112 1s": 0.21, "O257 1s": -0.16, "N113 1s": 0.01, "O289 1s": 0.04, "N107 1s": 0.06, "N106 1s": 0.02, "O153 1s": 0.48}}], "agreement_of_the_functionals_on_the_changes": {"margin": 0.1, "all methods": {"on_each_atom's_sign": {"agree": 2, "disagree": 0, "too_close_to_tell": 1}, "on_each_pair's_order": {"agree": 3, "disagree": 0}}, "LAK against r²SCAN": {"on_each_atom's_sign": {"agree": 3, "disagree": 0}, "on_each_pair's_order": {"agree": 3, "disagree": 0}, "mean_difference": -0.01, "mean_absolute_difference_as_percent_of_the_mean_size": 1.3, "mean_absolute_difference_in_changes_between_atoms_as_percent_of_their_mean_size": 0.9}, "PBEsol against r²SCAN": {"on_each_atom's_sign": {"agree": 2, "disagree": 0, "too_close_to_tell": 1}, "on_each_pair's_order": {"agree": 3, "disagree": 0}, "mean_difference": 0.05, "mean_absolute_difference_as_percent_of_the_mean_size": 8.3, "mean_absolute_difference_in_changes_between_atoms_as_percent_of_their_mean_size": 6.9}}, "median minutes for one hole on 32 CPUs, with each functional starting from the last one's orbitals": {"PBEsol": 14.6, "r²SCAN": 9.8, "LAK": 12.1}, "run_times": ["single points of the ground state in VASP, in PBEsol, then r²SCAN, then LAK, 2 runs (289 atoms): 1,468 to 2,616 s each on 32 vCPUs (AMD EPYC, Intel Xeon).", "single points with a core hole in VASP, in PBEsol, then r²SCAN, then LAK, 15 runs (289 atoms): 1,452 to 6,157 s each on 32 vCPUs (AMD EPYC, Intel Xeon)."]}